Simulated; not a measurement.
{"formula": "Er2(C2O4)(HPO3)2·4H2O", "space_group": "P-1", "property": "band gap", "method": {"name": "HSE06, without phonons or spin–orbit coupling", "program": "our DFT code"}, "notes": ["Real 4f levels can lie within the gap, and absorb light below it.", "Coordinates of k are in the reciprocal axes of the conventional cell.", "The remaining notes are on the crystal's structure and ground state.", "Er is calculated as trivalent, with its 4f electrons held in the core, so their moment and levels are left out. Its PAW file is pslibrary's, regenerated with an added f projector that was set by agreement with VASP."], "structure": {"cell": {"a": 6.395, "b": 6.801, "c": 7.5, "alpha": 110.76, "beta": 94.67, "gamma": 91}, "sites": [["Er", "2i", 0.1228, 0.2211, 0.4338], ["H", "2i", 0.1655, 0.5162, 0.8169], ["H", "2i", 0.275, 0.3202, 0.8519], ["H", "2i", 0.391, 0.7094, 0.2957], ["H", "2i", 0.5465, 0.152, 0.9314], ["H", "2i", 0.5435, 0.7628, 0.8722], ["C", "2i", 0.0646, 0.9074, 0.0011], ["P", "2i", 0.3327, 0.747, 0.4794], ["O", "2i", 0.0597, 0.7553, 0.8448], ["O", "2i", 0.1642, 0.9227, 0.1559], ["O", "2i", 0.1796, 0.5671, 0.4702], ["O", "2i", 0.1987, 0.9428, 0.5371], ["O", "2i", 0.2002, 0.3688, 0.7567], ["O", "2i", 0.4229, 0.212, 0.9926], ["O", "2i", 0.4672, 0.2289, 0.3897]], "relaxed_in": "r²SCAN", "starting_structure": "a measured one from the Crystallography Open Database"}, "values": {"band_gap_eV": 5.62, "gap_type": "indirect", "valence_top_at": "zone-boundary point k = (0.5, −0.5, 0)", "conduction_bottom_at": "zone-boundary point k = (0, 0.5, −0.5)", "least_direct_gap_eV": 5.67, "least_direct_gap_at": "Γ"}, "ground_state": {"method": "r²SCAN", "program": "our DFT code", "energy_above_hull_meV_per_atom": 114, "band_gap_eV": 4.28, "magnetic_order_without_4f_moments": "none"}, "notes_on_the_results": {"on_the_method": {"known_error": "In our tests on crystals other than halides to which it gave 4 to 6 eV, HSE06 missed 14 measured band gaps by 0.4 eV on average, nearly always too narrow, and 28 edges of absorption by as much, either way."}}, "run_times": {"this_property": ["Our DFT code, HSE06 single point with band energies (30 atoms, 18 k-points, bands at 6 k-points): 2.4 min on 16 vCPUs (AMD EPYC)."]}}